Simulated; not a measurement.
{"formula": "SnTe", "space_group": "Fm-3m", "property": "Seebeck coefficient against doping and temperature", "of": {"carriers": "electrons"}, "method": {"name": "Boltzmann equation at a constant relaxation time, on r²SCAN's bands with spin–orbit coupling and without rVV10", "program": "The DFT code and BoltzTraP2 26.3.1", "known_error": "In our tests on 18 doped crystals with gaps under 1 eV in r²SCAN, it missed 76 measured coefficients by 24 μV/K in the median, and nine in ten by under 100."}, "notes": ["BoltzTraP2 interpolated the bands from 588 k-points that symmetry leaves distinct, and misses further points near the edges by about 1 meV.", "The undoped values hang on the gap, and the coefficient above all on the assumption that electrons and holes have the same relaxation time.", "Each mass is that of one parabolic band with as many electrons and the same conductivity or Seebeck coefficient. Those are of the electrons alone, and count the undoped crystal's own among them.", "While one sign of carrier conducts, the coefficient depends on how the relaxation time changes with energy, and not on its length. The second set of values has scattering in proportion to the density of states, which in doped crystals missed measurements by more, nearly always falling short, and sometimes had the wrong sign.", "Doping only moves the Fermi level in the static crystal's bands, which is crude at 10²¹ per cm³. Phonon drag and polarons are left out, and whether the crystal can be so doped or so heated isn't calculated.", "The remaining notes are on the crystal's structure and ground state.", "The ground state's two gaps alone don't show whether spin–orbit coupling has inverted the bands."], "caution": "Some of these results are doubtful; see the notes after them.", "structure": {"cell": {"a": 6.33}, "sites": [["Sn", "4a", 0, 0, 0], ["Te", "4b", 0.5, 0.5, 0.5]], "relaxed_in": "r²SCAN+rVV10", "starting_structure": "a measured one from the Crystallography Open Database"}, "values": {"net_doping_per_cm3": [1e+18, 1e+19, 1e+20, 1e+21], "seebeck_coefficient_microvolt_per_K": {"300 K": [-181, -299, -129, -62], "600 K": [56, -120, -228, -121], "900 K": [52, 4, -240, -169]}, "seebeck_coefficient_with_scattering_by_density_of_states_microvolt_per_K": {"300 K": [250, -200, -79, -18], "600 K": [155, 152, -94, -41], "900 K": [111, 113, 35, -67]}, "conductivity_over_relaxation_time_1e18_per_ohm_m_s": {"300 K": [0.26, 1.5, 14, 130], "600 K": [2.9, 2.8, 14, 130], "900 K": [9.5, 9.2, 15, 130]}, "undoped_seebeck_coefficient_microvolt_per_K": {"300 K": 137, "600 K": 75, "900 K": 57}, "undoped_seebeck_coefficient_with_scattering_by_density_of_states_microvolt_per_K": {"300 K": 272, "600 K": 152, "900 K": 110}, "undoped_conductivity_over_relaxation_time_1e18_per_ohm_m_s": {"300 K": 0.28, "600 K": 3.0, "900 K": 9.5}, "undoped_carriers_of_each_sign_per_cm3": {"300 K": 4.5e+17, "600 K": 6e+18, "900 K": 2.4e+19}, "fermi_level_above_the_conduction_band_bottom_eV": {"300 K": [-0.09, -0.03, 0.06, 0.25], "600 K": [-0.14, -0.1, 0.02, 0.23], "900 K": [-0.16, -0.15, -0.04, 0.2]}, "conductivity_mass_in_electron_masses": {"300 K": [0.19, 0.19, 0.2, 0.22], "600 K": [0.21, 0.21, 0.21, 0.22], "900 K": [0.22, 0.22, 0.22, 0.22]}, "seebeck_mass_in_electron_masses": {"300 K": [1.1, 1.1, 1.1, 2.1], "600 K": [1.3, 1.3, 1.4, 2.3], "900 K": [1.7, 1.7, 1.8, 2.4]}, "highest_power_factor_over_relaxation_time_1e10_W_per_m_K2_s": {"300 K": 49, "600 K": 180, "900 K": 360}, "doping_at_that_power_factor_per_cm3": {"300 K": 1e+21, "600 K": 1e+21, "900 K": 1e+21}, "seebeck_coefficient_at_that_power_factor_microvolt_per_K": {"300 K": -62, "600 K": -121, "900 K": -169}, "with_a_coefficient_of_at_least_100_microvolt_per_K": {"highest_power_factor_over_relaxation_time_1e10_W_per_m_K2_s": {"300 K": 25}, "doping_at_that_power_factor_per_cm3": {"300 K": 2e+20}, "seebeck_coefficient_at_that_power_factor_microvolt_per_K": {"300 K": -101}}, "gap_of_these_bands_eV": 0.15}, "ground_state": {"method": "r²SCAN+rVV10", "program": "dft", "energy_above_hull_meV_per_atom": 0, "magnetic_order": "none"}, "notes_on_the_results": {"notes": ["The undoped crystal's own electrons and holes change the coefficient by 10 μV/K or more up to 10¹⁸ per cm³ at 300 K, up to 10¹⁹ at 600 K and up to 10²⁰ at 900 K, and the second set's often at heavier doping and lower temperature too. Those values, of which some even have their sign reversed, hang on the gap, and on giving electrons and holes the same relaxation time. r²SCAN usually makes a gap too narrow. HSE06 gives these bands a gap of 0.06 eV.", "The bands have a gap of 0.15 eV, against a gap of 0.07 eV without spin–orbit coupling.", "Within 0.3 eV of their bottom, the conduction bands have minima at L (4 valleys) and at L (4 valleys, 0.24 eV higher). Valleys with a barrier of under 15 meV between them count as one.", "If the real crystal has a gap, even HSE06 may leave it too narrow or closed, since the structure was relaxed without one, which can move the bonds that set it.", "The highest power factor is sought among the dopings of 10¹⁷ to 10²¹ per cm³ that give the coefficient the carriers' own sign, and leave the Fermi level within 0.5 eV of the gap. At 300, 600 and 900 K it is still rising at one of those limits. At 300 K its coefficient is under 100 μV/K in size, so the carriers' own conduction of heat would leave a poor thermoelectric.", "The remaining notes are on the crystal's structure and ground state.", "The ground state's bands, in r²SCAN+rVV10, touch or overlap only slightly, and that functional can close a real gap."]}, "run_times": {"this_property": ["r²SCAN single point, 2 runs (2 atoms): 1 s (5×5×5 k-mesh) and 2 s (9×9×9 k-mesh) on 4 vCPUs (Intel Xeon).", "r²SCAN single point with band energies, 4 runs (2 atoms, 7×7×7 k-mesh): from 1 s (bands at 3 k-points) to 10 s (bands at 73 k-points) on 4 vCPUs (Intel Xeon), summing to 19 s.", "r²SCAN+SOC single point with band energies, 4 runs (2 atoms, 7×7×7 k-mesh): from 13 s (bands at 35 k-points) to 31 s (bands at 239 k-points) on 4 vCPUs, summing to 84 s.", "BoltzTraP2, band interpolation and Boltzmann transport (2 atoms, 4 bands, 588 irreducible k-points): 30 s on 4 vCPUs (AMD EPYC).", "BoltzTraP2, band interpolation and search for valleys (2 atoms, 4 bands, 588 irreducible k-points): 34 s on 4 vCPUs (AMD EPYC).", "Together these used 11 vCPU-minutes."]}}